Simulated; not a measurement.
{"formula": "BaSi2O5", "space_group": "Pnma", "property": "point defect", "of": {"defect": "C on O's site", "site": ["O", "4c", 0.3383, 0.25, 0.0446]}, "method": {"name": "r²SCAN supercell at one k-point, searched from several starting structures in PBEsol, relaxed in VASP, given its energies by single points in our DFT code, corrected for its size, and set against HSE06's band edges", "program": "VASP 6.6.1 for the supercells' structures, with our DFT code for their energies, our DFT code for the band edges and the permittivity, and pydefect 0.10.1 for the correction", "known_error": "Twenty-four acceptors' levels were 0.26 eV from measured ones on average, and mostly too deep; formation energies were 0.5 eV off for Schottky and Frenkel pairs, nearly all in halides, and a like calculation of neutral oxygen vacancies was 0.8 eV off. All those tests but the oxygen vacancies' had VASP's energies for the supercells, and not our DFT code's. The cells weren't relaxed again in our DFT code, which would usually change the energies only slightly. A capture's relaxation and emission peak are more sensitive to that."}, "notes": ["The remaining notes are on the crystal's structure and ground state.", "The gap in r²SCAN is typically 20 to 30% too narrow, by our tests."], "structure": {"cell": {"a": 13.56, "b": 7.699, "c": 4.632}, "sites": [["Ba", "4c", 0.0437, 0.25, 0.2155], ["Si", "8d", 0.1834, 0.5481, 0.6378], ["O", "4c", 0.3383, 0.25, 0.0446], ["O", "8d", 0.0865, 0.0374, 0.7618], ["O", "8d", 0.219, 0.0541, 0.3458]], "relaxed_in": "r²SCAN", "starting_structure": "a measured one from the Crystallography Open Database"}, "values": {"host_band_gap_eV": 6.6, "stable_charges": [2, 0, -1, -2], "further_charges_may_be_stable": true, "transition_levels": [{"charges": "+2/0", "above_valence_band_eV": 0.96, "below_conduction_band_eV": 5.65}, {"charges": "0/-1", "above_valence_band_eV": 3.64, "below_conduction_band_eV": 2.96}, {"charges": "-1/-2", "above_valence_band_eV": 5.04, "below_conduction_band_eV": 1.57}], "formation_energy_with_fermi_level_at_valence_band_top_eV": {"+2": 2.11, "+1": 3.1, "0": 4.02, "-1": 7.66, "-2": 12.7}, "formation_energy_with_fermi_level_in_mid_gap_eV": 4.02, "growth_for_these_energies": {"favours_the_defect": "most", "chemical_potentials_from_elements_at_0_K_eV": {"C": 0.0, "O": -4.29}, "in_equilibrium_with": ["elemental C", "solid Ba₂Si₃O₈ from the Materials Project", "solid SiC from the Materials Project"]}, "unpaired_electrons": {"+2": 0, "0": 2, "-1": 1, "-2": 0}}, "ground_state": {"method": "r²SCAN", "program": "our DFT code", "energy_above_hull_meV_per_atom": 0, "magnetic_order": "none"}, "notes_on_the_results": {"notes": ["Charges from +2 to −2 were calculated, in a supercell of 128 atoms whose images lie 12.0 Å apart. There, at one mean-value k-point, away from Γ, VASP relaxed 16 defect structures with PBEsol, and then, with r²SCAN, the best at each charge that the defect held. A relaxation stops, often at its first step in the second functional, once it is predicted to gain under 4 meV more in the first or 8 meV in the second, and that gain is counted. One that runs out of steps may have up to 50 meV left. The size correction (after Kumagai and Oba) uses a static permittivity of 6.4 to 8.4 by axis. Of three sites it is on the one that is lowest at a charge of −2, by 0.38 and 1.74 eV in PBEsol. Its other charges were started only there, and on another site its levels may differ.", "Aligned by the mean electrostatic potential, HSE06's valence-band top lies 0.82 eV below r²SCAN's, and its conduction-band bottom 0.31 eV above r²SCAN's, whose gap is 5.47 eV with the supercell's settings. Unless it is said below, a deep level stays put while those edges move, so its depth changes by that edge's shift.", "The formation energies and levels are from single points in our DFT code with r²SCAN, at the same k-point, on the structures that VASP relaxed: the perfect cell's and the defect's at charges of +2, +1, 0, −1 and −2. The elements' energies are our DFT code's too, as the chemical potentials are. The structures, the spins, the orbitals that decide which states count and the relaxation that follows a capture are VASP's. So are r²SCAN's own gap and band edges above, and the energy by which the perfect crystal traps a carrier, which therefore compares only roughly with the energies here.", "The level (+2/0) takes more than one electron at once, but there the charge +1 lies 0.04 eV higher, so near that a negative U isn't shown.", "At a charge of −2, it has 2 Si at 1.72 Å, where O had 2 Si at 1.64 Å, and lies 0.5 Å off the site. At a charge of −1, with one unpaired electron and 70% of the atoms' spin on one C, it has 2 Si at 1.78 Å, where O had 2 Si at 1.64 Å, and lies 0.4 Å off the site. At a charge of 0, with two unpaired electrons and 76% of the atoms' spin on one C, it has 2 Si at 1.80 Å, where O had 2 Si at 1.64 Å. At a charge of +2, it has 1 O at 1.35 Å and 1 Si at 1.79 Å, where O had 2 Si at 1.64 Å (of which 1 Si is now 1.87 Å away), and lies 0.9 Å off the site.", "O₂ is taken as no richer than at 1000 K and 1 bar, and all else is at 0 K. With the Fermi level less than 0.25 eV below the conduction-band bottom its energy is below zero, so it would form until it had pushed the Fermi level back.", "By this method, the last hole at a charge of +2 is bound hardly more deeply, if at all, than one that traps itself in the perfect crystal, which gains 1.07 eV with its self-interaction avoided. So it may belong or pass to the host, and that charge may not be stable. Each charge's spin was chosen in PBEsol, at a k-point that splits degenerate levels, so a higher one may be the true one. Only the nearest neighbours are listed, so longer bonds may be left out. HSE06 often makes so wide a gap too narrow, by a few tenths of an eV or, in the widest, by over 2 eV, so levels may lie further from one edge or both than is given, and one just inside the true gap may be missed. The edges' error also passes into the formation energies of charged states, and of those with a shallow or localised carrier.", "With two or more holes, this defect may have a lower structure than the search found, since the atoms around it can then bond or move in more ways than were tried. So the values that this is likeliest to change aren't given, and the others are for the structures that were found."]}, "run_times": {"this_property": ["Our DFT code, r²SCAN single point, 7 runs: from 16 s (32 atoms, 24 k-points) to 6.2 min (128 atoms, 1 k-point, spin-polarised) on 4 vCPUs, summing to 20 min.", "Our DFT code, HSE06 single point with band energies (32 atoms, 18 k-points, bands at 1 k-point): 2.4 min on 16 vCPUs (AMD EPYC).", "Our DFT code, r²SCAN single point with band energies (32 atoms, 48 k-points, bands at 4 k-points): 11 s on 16 vCPUs (AMD EPYC).", "Our DFT code, r²SCAN DFPT Γ-point phonons, permittivity and Born charges with their ground state (32 atoms, 24 k-points, further k-points of its own for the field's response): 73 s on 16 vCPUs (AMD EPYC).", "pydefect, finite-size charge corrections, 17 runs: 2 to 4 s each on 4 vCPUs, summing to 48 s.", "Its runs, timed or not, include those on the perfect crystal, and any on an element, but not those behind its hull of competing phases."]}}